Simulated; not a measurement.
{"formula": "Tl2FePuO8", "space_group": "P-1", "property": "band gap", "method": {"name": "HSE06, without phonons or spin–orbit coupling", "program": "dft", "known_error": "We have no test on such magnets, and in our tests on four magnetic dioxides of actinides HSE06 missed the measured gap by 0.3 eV on average."}, "notes": ["The least direct gap is taken within one spin.", "Spin–orbit coupling, which is left out, may narrow this gap.", "In our tests on 202 insulators with thallium, it took 0.15 eV off the gap in the median, and up to 1.0.", "HSE06's band edges were sought on its k-mesh, at points where the ground state's bands lie at or near their edges, and where its own levels pointed to a narrower gap. So a place that symmetry doesn't fix is usually taken from those bands, and is only rough.", "HSE06 can hold up moments and open a false gap in a compound that is really a metal, as many with one d electron or a mixed valence are.", "HSE06 with spin–orbit coupling isn't set up here for magnets.", "Coordinates of k are in the reciprocal axes of the conventional cell.", "The remaining notes are on the crystal's structure and ground state.", "A partly filled 5f shell has several states in r²SCAN, and a calculation can end in one that is up to 0.1 eV per atom above the lowest, with another gap and another ranking of the magnetic orders.", "r²SCAN puts the filled 5f levels of plutonium too high and the empty ones too low, so the real gap may be much wider than r²SCAN's, as it was by 1.5 to 2 eV in our tests of three dioxides.", "The ground state's two gaps alone don't show whether spin–orbit coupling has inverted the bands.", "r²SCAN can choose the wrong magnetic order, or give one to a crystal that really has none."], "caution": "The crystal's structure or ground state is in some doubt; see the notes after the results.", "structure": {"cell": {"a": 4.942, "b": 5.05, "c": 6.55, "alpha": 86.9, "beta": 84.73, "gamma": 85.5}, "sites": [["Tl", "2i", 0.4606, 0.4805, 0.7633], ["Fe", "1a", 0, 0, 0], ["Pu", "1b", 0, 0, 0.5], ["O", "2i", 0.191, 0.1365, 0.7724], ["O", "2i", 0.1996, 0.1549, 0.2714], ["O", "2i", 0.2522, 0.7027, 0.0077], ["O", "2i", 0.2709, 0.6656, 0.4908]], "relaxed_in": "r²SCAN", "starting_structure": "a calculated one from the Alexandria database"}, "values": {"band_gap_eV": 1.36, "gap_type": "indirect", "valence_top_at": "near k = (0.25, −0.08, 0)", "conduction_bottom_at": "zone-boundary point k = (0.5, 0.5, 0)", "least_direct_gap_eV": 1.56, "least_direct_gap_at": "zone-boundary point k = (0.5, 0.5, 0)", "band_gap_with_spin_orbit_eV": null}, "ground_state": {"method": "r²SCAN", "program": "dft", "energy_above_hull_meV_per_atom": 114, "band_gap_eV": 0.32, "band_gap_with_spin_orbit_eV": 0.22, "magnetic_order": "ferromagnetic", "kind_of_order_is_decided_in_this_method": false}, "notes_on_the_results": {"notes": ["Both edges belong to the majority spin.", "The remaining notes are on the crystal's structure and ground state.", "The ground state's moments on plutonium are the spins alone, without the orbital moments that spin–orbit coupling brings. The real moments on plutonium, and their order, may be quite different, or they may vanish.", "The magnetic order is undecided, since the lowest states are too close to rank with confidence.", "The gap depends on the order: in r²SCAN and on the same k-points, another state, with opposed spins and no net moment, has a gap that is 0.15 eV wider."]}, "run_times": {"this_property": ["HSE06 single point with band energies, 2 runs (12 atoms, 48 k-points, bands at 5 k-points, spin-polarised): 5.0 to 5.6 min each on 16 vCPUs (Intel Xeon).", "PBEsol+U single point, 2 runs (12 atoms, 18 k-points, spin-polarised): 15 to 18 s each on 4 vCPUs (Intel Xeon).", "PBEsol+U search for the lowest filling of the orbitals (12 atoms, 18 k-points, spin-polarised, light settings): 51 s on 4 vCPUs (Intel Xeon).", "Together these used 2.9 vCPU-hours."]}}